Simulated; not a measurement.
{"material": "amorphous SiO₂/largely crystalline HfO₂ with an oxide layer of 75% Dy and 25% Sm", "family": "dipole layers between amorphous silica and largely crystalline hafnia", "design": {"dopant": "Dy", "codopant": "Sm", "share": 25}, "added_cations_1e14_per_cm2": {"Dy": 5.44, "Sm": 1.81}, "method": "Learned potentials made this structure. NEP89 quenched the two films, and PET-MAD relaxed them, and then, with every mass set to 25 u, melted the middle of the stack at 5000 K, held it at 3200 K for 4.5 ps, cooled it to 1400 K in 9 ps and then to 100 K, and relaxed it. r²SCAN in our DFT code at 500 eV (PAW, Γ point, dipole correction) then relaxed it for up to 12 steps, towards 0.12 eV/Å. Atoms tagged 0 stayed where the potentials put them, and those tagged 2 moved as one body. The undoped stacks' and crystalline oxides' values were calculated beforehand in our DFT code, with the same PAW files. A threshold shift is the vacuum step of a blank, which is the same stack with a layer of HfO₂, less this stack's. The learned potential is poor for open 4f shells, so it melted Y in place of Dy, and only the DFT relaxation tells the two apart. There Dy is trivalent, with its 4f electrons held in the core, so their levels are left out of the gap. The learned potential is poor for open 4f shells, so it melted Y in place of Sm, and only the DFT relaxation tells the two apart. There Sm is trivalent, with its 4f electrons held in the core, so their levels are left out of the gap.", "check_against_measurements": "This method missed its check: for six elements, differences between mean shifts were 0.32 V off, where 0.25 was allowed and predicting no change gives 0.44. That supports a large change's direction, and not its size. The other quantities are unchecked. Measured with Dy alone, in other stacks: about −0.25 V from a 1 nm cap, of which an unknown share reached the interface (Van Elshocht et al., Journal of Vacuum Science and Technology B 27, 209, 2009). No measured shift was compared for Sm.", "limits": "There is no silicon channel, gate metal or fixed charge, and the layer was put at the interface by hand. The potentials have no explicit long-range electrostatics. PET-MAD's energies favour large dipoles more than r²SCAN's do, so it probably exaggerates differences between layers. The slab's free faces can set its gap. The melt's height is fixed by an assumed volume for each oxide, which the added thickness mostly repeats.", "note": "This is one small glass. Its step scatters from glass to glass by 0.6 to 1.2 V, depending on the layer, so only the mean of many is a prediction. A state's shares are as our DFT code divides it among the atoms, and another division would give other shares.", "caution": "Some of these results are doubtful; see the notes after them.", "zero_of_the_shifts": "The blank only adds HfO₂ to HfO₂, which should shift nothing, yet its vacuum step lies 0.26 ± 0.05 V from that of the stack with no layer, for an unknown cause. So the zero of these shifts is unsure by about that much, and those from the blank were mostly more negative than the measured ones.", "threshold_shift_of_all_cells_V": {"mean": -0.396, "standard_error": 0.062, "cells": 128, "mean_from_the_stack_with_no_layer": -0.131}, "r2SCAN": {"vacuum_step_hafnia_less_silica_eV": -2.252, "slab_gap_eV": 4.019, "highest_filled_state_shares": {"O": 0.96, "Si": 0.03, "Hf": 0.0, "Dy": 0.01, "Sm": 0.0}, "lowest_empty_state_shares": {"O": 0.4, "Si": 0.0, "Hf": 0.6, "Dy": 0.0, "Sm": 0.0}, "threshold_shift_V": 0.634, "largest_force_left_eV_per_angstrom": 0.09, "dopants": {"Dy": {"effective_coordination_number": 5.22, "oxygen_bond_angstrom": 2.255, "share_of_its_oxygens_on_Si": 0.7, "share_of_its_oxygens_on_Hf": 0.35}, "Sm": {"effective_coordination_number": 5.63, "oxygen_bond_angstrom": 2.336, "share_of_its_oxygens_on_Si": 0.62, "share_of_its_oxygens_on_Hf": 0.54}}, "Si_O_Si_bridges": 37, "oxygens_on_one_Si": 22, "O_O_bonds": 0}, "structure_from_the_learned_potentials": {"cell_angstrom": [10.5, 10.5, 29.0], "elements": "O O O O Si O Si O O O O O Si O O Si Si Si O Si Si O O O Si O Si O O Si O O O Si O O O O O Si Si O O Si O O O O O Si Si O O O O O O Si Si O Si O O O Si Si O O Si O O Si O O Hf Hf O O O O O O O O O Hf Hf O Hf O Hf Hf Hf Hf O O Hf O Hf O O O O O O O O Hf Hf O Hf Hf Hf O O O Hf O O O O O O Hf O Hf O O O O O O Hf Hf O O O Hf O O O O Hf Hf O Dy Dy O O Sm O Dy O Dy O Sm O Dy O O O Dy O O", "tags": "10110000110111101011100100001110110111110001000101110100000011100101001011211212112221121211122221221211121222221122222121121111121221211112221211111111111111111111", "positions_angstrom": [[8.236, 6.363, 12.755], [8.443, 6.073, 7.896], [8.788, 9.69, 14.115], [5.118, 9.603, 12.006], [9.724, 2.888, 8.378], [2.887, 0.908, 8.082], [4.263, 3.494, 7.05], [10.034, 6.24, 5.886], [0.903, 9.143, 10.18], [9.152, 3.143, 11.999], [4.219, 4.968, 6.383], [9.299, 6.468, 10.357], [3.343, 1.85, 9.395], [5.028, 6.627, 10.583], [0.105, 7.704, 12.132], [7.697, 0.242, 5.907], [1.162, 7.499, 16.492], [8.454, 5.959, 6.263], [6.759, 2.483, 11.455], [1.005, 2.906, 14.83], [7.434, 9.305, 14.846], [3.634, 6.554, 8.245], [2.22, 6.694, 6.08], [1.507, 1.948, 16.064], [1.938, 1.7, 6.996], [7.77, 4.581, 5.673], [6.352, 8.117, 6.167], [4.83, 7.526, 6.022], [7.695, 4.403, 10.01], [5.059, 9.928, 10.404], [7.782, 8.841, 16.4], [3.028, 2.708, 6.294], [8.917, 8.873, 9.108], [8.796, 5.385, 9.302], [8.655, 2.882, 7.19], [8.985, 2.107, 9.64], [3.525, 9.049, 14.963], [0.474, 1.755, 13.739], [2.219, 2.304, 10.465], [8.142, 2.991, 10.764], [7.491, 9.409, 8.55], [9.236, 10.458, 5.464], [0.541, 7.594, 7.981], [6.127, 3.013, 12.866], [6.641, 9.567, 5.435], [3.904, 3.24, 8.642], [10.012, 4.357, 9.012], [6.586, 9.828, 9.825], [6.643, 8.289, 7.75], [3.824, 7.242, 9.73], [9.653, 6.418, 11.952], [4.09, 8.862, 9.619], [7.672, 0.173, 7.541], [5.868, 4.644, 13.018], [0.144, 10.117, 7.748], [0.609, 8.67, 5.58], [5.844, 3.1, 6.879], [0.024, 8.908, 8.829], [0.727, 7.261, 6.381], [7.322, 1.73, 5.355], [1.464, 8.142, 11.373], [3.886, 6.626, 13.671], [2.397, 7.067, 10.581], [1.306, 0.767, 5.823], [0.179, 10.134, 6.118], [2.879, 7.843, 14.077], [0.671, 2.4, 7.796], [0.01, 5.158, 12.485], [3.73, 6.478, 6.647], [7.495, 7.1, 5.621], [4.472, 0.925, 10.13], [7.357, 3.101, 6.261], [10.22, 8.404, 19.79], [4.969, 3.49, 18.035], [7.55, 7.138, 23.217], [1.176, 3.8, 19.598], [2.922, 4.203, 16.696], [8.698, 1.888, 23.645], [5.219, 5.534, 16.06], [9.024, 3.639, 21.832], [7.67, 9.139, 19.297], [8.001, 7.024, 18.033], [3.447, 5.384, 23.642], [1.05, 3.635, 21.639], [1.011, 8.887, 23.597], [1.457, 0.348, 19.429], [9.246, 1.937, 18.273], [8.699, 8.886, 23.645], [6.399, 3.507, 19.477], [6.298, 3.64, 21.632], [6.738, 6.875, 16.232], [3.248, 2.193, 17.198], [1.297, 7.126, 19.496], [7.55, 3.638, 23.218], [3.453, 8.891, 23.641], [6.257, 8.889, 23.586], [4.889, 8.89, 22.112], [2.294, 8.948, 19.601], [10.141, 8.888, 22.123], [3.452, 1.888, 23.641], [8.161, 5.526, 16.0], [3.769, 3.638, 21.824], [8.738, 1.151, 16.483], [1.639, 7.15, 14.984], [5.499, 0.305, 17.747], [3.774, 7.138, 21.832], [5.383, 7.228, 17.871], [4.889, 1.89, 22.111], [7.553, 0.137, 23.218], [1.008, 1.889, 23.6], [10.141, 1.889, 22.124], [2.303, 3.636, 23.222], [6.32, 0.17, 19.549], [7.699, 1.701, 19.511], [9.022, 7.141, 21.827], [6.253, 5.389, 23.589], [2.303, 7.138, 23.222], [6.3, 7.136, 21.63], [1.052, 7.141, 21.638], [7.66, 5.201, 19.553], [3.773, 0.141, 21.825], [5.172, 5.449, 19.835], [7.738, 3.416, 17.719], [2.307, 0.138, 23.223], [2.407, 2.267, 19.183], [6.567, 7.133, 19.551], [10.351, 3.653, 18.072], [10.498, 1.958, 20.024], [5.21, 1.874, 20.087], [1.005, 5.392, 23.59], [2.47, 5.369, 19.263], [8.695, 5.391, 23.641], [4.886, 5.388, 22.114], [4.105, 5.338, 17.87], [6.257, 1.891, 23.585], [0.327, 8.9, 16.452], [10.422, 5.486, 19.968], [8.93, 5.148, 17.931], [5.168, 8.879, 19.946], [9.026, 0.138, 21.832], [1.051, 0.137, 21.642], [6.3, 0.137, 21.632], [9.238, 8.75, 18.061], [10.137, 5.391, 22.117], [2.091, 3.667, 13.872], [8.73, 4.444, 13.945], [4.035, 4.356, 14.522], [2.328, 8.656, 12.701], [6.603, 7.901, 14.454], [5.896, 6.787, 12.477], [2.633, 0.274, 17.757], [6.586, 1.812, 16.156], [4.442, 2.015, 15.631], [4.454, 0.225, 13.756], [0.089, 6.724, 17.555], [3.929, 9.089, 17.954], [10.287, 3.848, 15.252], [0.901, 3.17, 11.924], [2.485, 7.359, 17.482], [4.684, 2.356, 13.094], [7.127, 2.799, 14.179], [10.277, 0.226, 15.219], [6.341, 0.012, 14.823], [10.262, 0.109, 18.336]]}, "structure_after_r2SCAN": {"cell_angstrom": [10.5, 10.5, 29.0], "elements": "O O O O Si O Si O O O O O Si O O Si Si Si O Si Si O O O Si O Si O O Si O O O Si O O O O O Si Si O O Si O O O O O Si Si O O O O O O Si Si O Si O O O Si Si O O Si O O Si O O Hf Hf O O O O O O O O O Hf Hf O Hf O Hf Hf Hf Hf O O Hf O Hf O O O O O O O O Hf Hf O Hf Hf Hf O O O Hf O O O O O O Hf O Hf O O O O O O Hf Hf O O O Hf O O O O Hf Hf O Dy Dy O O Sm O Dy O Dy O Sm O Dy O O O Dy O O", "tags": "10110000110111101011100100001110110111110001000101110100000011100101001011211212112221121211122221221211121222221122222121121111121221211112221211111111111111111111", "positions_angstrom": [[8.393, 6.412, 12.727], [8.443, 6.073, 7.896], [8.938, 9.694, 13.81], [5.168, 9.523, 11.926], [9.724, 2.888, 8.378], [2.887, 0.908, 8.082], [4.263, 3.494, 7.05], [10.034, 6.24, 5.886], [0.935, 9.187, 10.146], [9.139, 3.107, 11.954], [4.219, 4.968, 6.383], [9.337, 6.524, 10.306], [3.369, 1.84, 9.371], [5.161, 6.677, 10.355], [0.244, 7.704, 12.101], [7.697, 0.242, 5.907], [1.358, 7.432, 16.207], [8.454, 5.959, 6.263], [6.736, 2.471, 11.35], [1.082, 2.948, 14.64], [7.605, 9.377, 14.609], [3.634, 6.554, 8.245], [2.22, 6.694, 6.08], [1.606, 2.02, 15.87], [1.938, 1.7, 6.996], [7.77, 4.581, 5.673], [6.352, 8.117, 6.167], [4.83, 7.526, 6.022], [7.72, 4.435, 10.019], [5.076, 9.934, 10.352], [8.038, 8.89, 16.138], [3.028, 2.708, 6.294], [8.918, 8.878, 9.116], [8.819, 5.404, 9.294], [8.655, 2.882, 7.19], [8.983, 2.093, 9.613], [3.678, 9.054, 14.87], [0.559, 1.769, 13.574], [2.232, 2.245, 10.421], [8.136, 2.981, 10.716], [7.491, 9.409, 8.55], [9.236, 10.458, 5.464], [0.541, 7.594, 7.981], [6.119, 3.113, 12.721], [6.641, 9.567, 5.435], [3.904, 3.24, 8.642], [10.012, 4.357, 9.012], [6.612, 9.842, 9.824], [6.643, 8.289, 7.75], [3.88, 7.3, 9.658], [9.773, 6.446, 11.878], [4.096, 8.921, 9.525], [7.672, 0.173, 7.541], [5.927, 4.744, 12.773], [0.144, 10.117, 7.748], [0.609, 8.67, 5.58], [5.844, 3.1, 6.879], [0.024, 8.908, 8.829], [0.727, 7.261, 6.381], [7.322, 1.73, 5.355], [1.552, 8.221, 11.317], [4.02, 6.765, 13.374], [2.505, 7.137, 10.583], [1.306, 0.767, 5.823], [0.179, 10.134, 6.118], [3.023, 7.934, 13.88], [0.671, 2.4, 7.796], [0.087, 5.138, 12.306], [3.73, 6.478, 6.647], [7.495, 7.1, 5.621], [4.509, 0.942, 10.128], [7.357, 3.101, 6.261], [10.494, 8.401, 19.488], [5.21, 3.448, 17.642], [7.815, 7.096, 22.892], [1.395, 3.771, 19.286], [3.14, 4.241, 16.341], [8.963, 1.846, 23.319], [5.376, 5.607, 15.717], [9.289, 3.597, 21.506], [7.931, 9.085, 19.031], [8.226, 7.013, 17.736], [3.712, 5.342, 23.317], [1.315, 3.593, 21.314], [1.276, 8.845, 23.272], [1.656, 0.304, 19.084], [9.461, 1.917, 17.936], [8.964, 8.844, 23.32], [6.614, 3.476, 19.147], [6.563, 3.598, 21.307], [6.932, 6.903, 15.969], [3.376, 2.227, 16.897], [1.564, 7.094, 19.183], [7.815, 3.596, 22.893], [3.718, 8.849, 23.316], [6.522, 8.847, 23.261], [5.154, 8.848, 21.786], [2.533, 8.922, 19.225], [10.406, 8.846, 21.797], [3.718, 1.846, 23.315], [8.298, 5.527, 15.739], [4.034, 3.596, 21.498], [8.889, 1.163, 16.157], [1.832, 7.084, 14.699], [5.831, 0.225, 17.429], [4.039, 7.096, 21.506], [5.611, 7.178, 17.592], [5.154, 1.848, 21.786], [7.818, 0.094, 22.893], [1.274, 1.847, 23.274], [10.406, 1.847, 21.798], [2.568, 3.594, 22.896], [6.577, 0.111, 19.235], [7.935, 1.659, 19.178], [9.287, 7.099, 21.501], [6.518, 5.347, 23.264], [2.568, 7.096, 22.897], [6.565, 7.094, 21.305], [1.317, 7.099, 21.312], [7.888, 5.172, 19.24], [4.038, 0.099, 21.499], [5.401, 5.375, 19.511], [7.944, 3.395, 17.418], [2.572, 0.095, 22.898], [2.638, 2.247, 18.901], [6.805, 7.138, 19.244], [10.554, 3.64, 17.787], [10.728, 1.908, 19.695], [5.453, 1.837, 19.752], [1.27, 5.35, 23.265], [2.7, 5.319, 18.943], [8.96, 5.349, 23.316], [5.152, 5.345, 21.788], [4.34, 5.322, 17.549], [6.522, 1.849, 23.26], [0.567, 8.851, 16.156], [10.674, 5.464, 19.672], [9.13, 5.117, 17.616], [5.427, 8.838, 19.641], [9.291, 0.096, 21.507], [1.316, 0.095, 21.317], [6.566, 0.095, 21.307], [9.48, 8.702, 17.762], [10.402, 5.349, 21.792], [2.13, 3.712, 13.656], [8.779, 4.437, 13.779], [4.036, 4.626, 14.161], [2.396, 8.839, 12.618], [6.713, 8.008, 14.283], [6.115, 6.97, 12.228], [2.774, 0.302, 17.423], [6.713, 1.855, 15.96], [4.546, 1.694, 15.453], [4.572, 0.318, 13.631], [0.283, 6.685, 17.259], [4.146, 9.11, 17.434], [10.367, 3.887, 15.07], [0.888, 3.14, 11.782], [2.692, 7.252, 17.164], [4.667, 2.498, 12.995], [7.108, 2.902, 14.031], [10.41, 0.181, 14.956], [6.527, 0.084, 14.559], [10.454, 0.084, 17.967]]}, "notes_on_the_results": {"known_limit": "Where our DFT code holds a lanthanide's 4f shell in the core, it uses pslibrary's PAW files with an added f projector. That projector was set by agreement with VASP, so a repeat in VASP isn't wholly independent. "}, "run_times": ["melt and quench of 2 cells with the learned potential PET-MAD, 64 runs (164 atoms): 2,102 to 5,793 s each on 4 vCPUs (AMD EPYC, Intel Xeon).", "r²SCAN relaxation in our DFT code, 128 runs (164 atoms): 162 to 1,256 s each on 16 vCPUs (AMD EPYC, Intel Xeon).", "HSE06 single point in our DFT code, 4 runs (164 atoms): 432 to 1,277 s each on 16 vCPUs (AMD EPYC, Intel Xeon)."]}